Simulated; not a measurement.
{"formula": "La5IrSn2", "space_group": "Pbam", "property": "Mössbauer parameters", "of": {"nucleus": "193Ir"}, "method": {"name": "r²SCAN", "program": "dft", "known_error": "These runs use's own PAW data, which differ from the ground state's."}, "notes": ["Spin–orbit coupling is left out, which can move the gradients at and beside Ir and Sn. In our tests it moved some heavy elements' by next to nothing, and Bi's in Bi₂Se₃ by over half."], "structure": {"cell": {"a": 8.429, "b": 12.715, "c": 4.825}, "sites": [["La", "2a", 0, 0, 0], ["La", "4g", 0.1286, 0.3027, 0], ["La", "4h", 0.1927, 0.5665, 0.5], ["Ir", "2c", 0, 0.5, 0], ["Sn", "4h", 0.083, 0.8291, 0.5]], "relaxed_in": "r²SCAN", "starting_structure": "a calculated one from the Alexandria database"}, "values": {"sites": {"Ir": {"isomer_shift_mm_per_s": 3.17, "quadrupole_splitting_mm_per_s": 7.65, "Vzz_1e21_V_per_m2": 49.6, "asymmetry": 0.08, "Vzz_axis": "towards a neighbouring La"}}}, "ground_state": {"method": "r²SCAN", "program": "dft", "energy_above_hull_meV_per_atom": 0, "magnetic_order": "none"}, "notes_on_the_results": {"notes": ["The parameters are for atoms at rest. Velocities are for the γ ray of 73 keV. The splitting has the sign of eQVzz, for the ground level's tabulated quadrupole moment Q of +751 mb (Stone, IAEA, INDC(NDS)-0833, 2021).", "By Löwdin's projections in the DFT code, Ir's d orbitals hold 8.01 electrons, and dxy + dx²−y² − (dxz + dyz)/2 − dz² is +0.11, with z along the axis of Vzz. These counts move charge from anions to cations, so they compare only between sites with like neighbours, and to about 0.03 electron. A positive imbalance makes Vzz more positive, but uneven p orbitals, which aren't counted, often outweigh it.", "The isomer shift is against Ir metal, from the density at the nucleus by a straight line that is fitted to the measured shifts of 7 sites. So few sites make the known error itself unsure, and five of them are complex ions, which we calculated in salts of our own choice."]}, "run_times": {"this_property": ["r²SCAN single point with electric field gradients (16 atoms, 384 k-points): 7.3 min on 4 vCPUs (Intel Xeon).", "r²SCAN single point with electric field gradients on a coarser k-mesh as a check (16 atoms, 160 k-points): 2.2 min on 4 vCPUs (Intel Xeon).", "r²SCAN single point (16 atoms, 160 k-points): 31 s on 16 vCPUs (AMD EPYC).", "Together these used 46 vCPU-minutes."]}}